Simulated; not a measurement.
{"formula": "Sr2Ag4SnSb3", "space_group": "P-4m2", "property": "optical response and colour of a metal", "method": {"name": "r²SCAN+rVV10", "program": "dft", "known_error": "In our tests on 21 metals, its reflectance near 633 nm missed the measured one by 4 percentage points in the median, but by 19 to 28 in copper, TiN and AuAl₂, and in an earlier test by 38 in VN."}, "notes": ["The spectrum is that of independent particles, without local fields or spin–orbit coupling. The free electrons' damping isn't calculated, but taken as 0.1 eV. The transitions between bands are smeared by 0.1 eV, and their lifetimes, which would smooth peaks and dips, are left out.", "A reflectance is a flat surface's at normal incidence, and the colour is that of its mirror reflection in daylight. They and ε are means over polarisations. The film is free-standing and has that mean ε, and the sunlight is AM1.5G. The sphere is far smaller than the wavelength, and a value for a range is a mean over photon energy. The dip is the lowest clear local minimum from 390 to 750 nm, and its place is only rough.", "r²SCAN+rVV10 puts the filled d bands of Ag too high, so any transitions from them begin too low, in a true metal by some tenths of an eV.", "The lowest plasmon is taken as the first energy at which ε₁ rises through zero with an ε₂ under 2, or under 5 if that zero is sharp. The strongest peak of energy loss can lie far higher. Over 8 eV ε₁ often grazes zero, so the plasmon can be many eV wide, and another zero could have counted. Its energy hasn't been tested against measurement."], "structure": {"cell": {"a": 4.613, "c": 11.99}, "sites": [["Sr", "2g", 0, 0.5, 0.2373], ["Ag", "1a", 0, 0, 0], ["Ag", "1b", 0.5, 0.5, 0], ["Ag", "2g", 0, 0.5, 0.6402], ["Sn", "1c", 0.5, 0.5, 0.5], ["Sb", "1d", 0, 0, 0.5], ["Sb", "2g", 0, 0.5, 0.8637]], "relaxed_in": "r²SCAN+rVV10", "starting_structure": "a calculated one from the Alexandria database"}, "values": {"unscreened_plasma_energy_of_free_electrons_eV": 3.32, "least_unscreened_plasma_energy_over_polarisations_eV": 1.53, "polarisation_of_plasmon_and_onset": "across c", "lowest_plasmon_eV": 12.07, "interband_onset_eV": null, "reflectance_percent": {"450 nm": 42, "550 nm": 36, "633 nm": 39, "650 nm": 41}, "permittivity_at_633_nm": {"ε1": 6.8, "ε2": 11}, "dip_in_reflectance": {"wavelength_nm": 530, "reflectance_percent": 35}, "interband_ε2": {"0.5 eV": 62, "0.75 eV": 27, "1 eV": 19, "1.25 eV": 10, "1.5 eV": 7.9, "2 eV": 11, "3 eV": 15, "5 eV": 5.7}, "colour_CIELAB": {"L*": 67, "a*": 5, "b*": -6, "C*": 8}, "sunlight_absorbed_by_an_opaque_piece_percent": 49, "daylight_through_a_10_nm_film_percent": 36, "width_of_hyperbolic_range_eV": 0.35, "absorption_of_a_small_sphere_in_water_um2_per_um3": {"400 to 700 nm": 15, "700 to 1350 nm": 8.4}, "mean_interband_ε2_from_800_to_2500_nm": 21}, "ground_state": {"method": "r²SCAN+rVV10", "program": "dft", "energy_above_hull_meV_per_atom": 35, "magnetic_order": "none"}, "notes_on_the_results": {"notes": ["The free electrons' plasma energy is 3.32 eV (3.9 across c and 1.5 along c). The plasmon is given for light polarised across c, where the crystal conducts best. That polarisation's ε₁ first rises through zero at 1.95 eV, but with an ε₂ of 6.4 that is too damped to count as a plasmon. The lowest zero that is sharp, or has little loss, is the plasmon at 12.07 eV.", "Up to 8 eV, the mean ε₂ of the transitions between bands has a local peak of 16 at 3.2 eV. For light polarised across c, the ε₂ of the transitions between bands is already over 1 at 0.3 eV, the lowest energy that is looked at, so no onset is given. A clear window, in which it stays under 1 just above the plasmon, is looked for only where the plasmon lies under 5 eV.", "At 633 nm, by axis, ε is 0.13 + 6.4i across c and 20 + 19i along c. Depending on the polarisation, it reflects 34% across c and 49% along c, a contrast of 15 points.", "Between 0.5 and 5 eV, a small sphere of it in water absorbs with its most prominent peak at 1.79 eV, where its cross-section for each volume is 19 μm² per μm³ and ε is −2.2 + 6.7i for the polarisation that absorbs most. By 5 eV that cross-section has risen further, to 93. The sphere's plasmon needs ε₁ near −3.5 and a small ε₂.", "From 1.04 eV to 1.39 eV the crystal is hyperbolic: ε₁ is negative for one polarisation and positive for another, and in both larger in size than ε₂. The loss matters least at 1.20 eV, where ε is −18 + 14i across c and 12 + 7.0i along c. Its lower end is set by the positive ε₁, and just beyond it ε is 9.5 + 9.7i along c. Its upper end is set by the negative ε₁, and just beyond it ε is −10 + 10i across c."]}, "run_times": {"this_property": ["r²SCAN+rVV10 single point with independent-particle optics (10 atoms, 256 k-points, 128-point k-mesh for the optics, 159 bands, k·p interpolation between the k-points): 2.3 min on 4 vCPUs (AMD EPYC)."]}}